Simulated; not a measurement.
{"formula": "V6PtAs", "space_group": "Pm-3", "property": "plasma frequency and Fermi velocity", "method": {"name": "r²SCAN", "program": "The DFT code and BoltzTraP2 26.3.1", "known_error": "In our tests on 28 metals, its plasma frequencies missed the measured ones by 13% in the median and were mostly too high, most of all in the magnets Fe and FeSn, at 1.7 and 2.6 times the measured."}, "notes": ["BoltzTraP2 interpolated the bands from 1060 irreducible k-points. The sums over the Fermi surface are at 300 K, without spin–orbit coupling, averaged over magnetic domains. The plasma frequency is Drude's, unscreened. All electrons are taken to have one mean free path λ, which isn't calculated. Correlations that make electrons heavier are left out.", "These are the figures of the magnetic order that is given, and can change much with that order.", "The remaining notes are on the crystal's structure and ground state.", "r²SCAN can give a metal moments that are too large, or that the real one lacks, and can choose the wrong order."], "caution": "The crystal's structure or ground state is in some doubt; see the notes after the results.", "structure": {"cell": {"a": 4.764}, "sites": [["V", "6f", 0.2517, 0, 0.5], ["Pt", "1a", 0, 0, 0], ["As", "1b", 0.5, 0.5, 0.5]], "relaxed_in": "r²SCAN", "starting_structure": "a calculated one from the Open Quantum Materials Database"}, "values": {"plasma_frequency_eV": 1.56, "rms_fermi_velocity_1e5_m_per_s": 1.1, "resistivity_times_mean_free_path_1e-16_ohm_m2": 25.5}, "ground_state": {"method": "r²SCAN", "program": "dft", "energy_above_hull_meV_per_atom": 46, "magnetic_order": "antiferromagnetic", "kind_of_order_is_decided_in_this_method": false}, "notes_on_the_results": {"notes": ["On their own k-mesh, these sums have 1.04 states per eV and atom at the Fermi level.", "The remaining notes are on the crystal's structure and ground state.", "The magnetic order is undecided, since the lowest states are too close to rank with confidence.", "In its magnetic order, a distortion strains the crystal by up to 0.2%, which is averaged out in the structure that is given."]}, "run_times": {"this_property": ["r²SCAN single point with band energies, 9 runs (16 atoms, 432 k-points, spin-polarised): from 65 s (bands at 72 k-points) to 2.6 min (bands at 320 k-points) on 16 vCPUs (AMD EPYC), summing to 18 min.", "BoltzTraP2, band interpolation and Boltzmann transport, 4 runs (16 atoms, 22 bands): from 4 s (72 irreducible k-points) to 13 s (1,060 irreducible k-points) on 4 vCPUs (AMD EPYC), summing to 28 s.", "Together these used 4.8 vCPU-hours."]}}